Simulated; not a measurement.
{"formula": "Mn3OF8", "space_group": "Cc", "property": "band gap", "method": {"name": "HSE06, without phonons or spin–orbit coupling", "program": "dft", "known_error": "In our tests on 44 magnetic insulators of 3d metals, HSE06 missed the measured gap, mostly an edge of absorption, by 0.7 eV on average, and was usually too wide."}, "notes": ["The least direct gap is taken within one spin.", "Coordinates of k are in the reciprocal axes of the conventional cell.", "The remaining notes are on the crystal's structure and ground state.", "r²SCAN+U can choose the wrong magnetic order, or give one to a crystal that really has none."], "structure": {"cell": {"a": 8.558, "b": 4.969, "c": 13.345, "beta": 91.76}, "sites": [["Mn", "4a", 0, 0.0183, 0], ["Mn", "4a", 0.1625, 0.4559, 0.1554], ["Mn", "4a", 0.3282, 0.0352, 0.827], ["O", "4a", 0.1532, 0.1726, 0.0783], ["F", "4a", 0.0075, 0.3492, 0.2366], ["F", "4a", 0.0251, 0.3459, 0.5813], ["F", "4a", 0.1537, 0.0985, 0.4113], ["F", "4a", 0.1885, 0.2239, 0.7453], ["F", "4a", 0.3087, 0.2863, 0.2416], ["F", "4a", 0.329, 0.3908, 0.5849], ["F", "4a", 0.3515, 0.3452, 0.9121], ["F", "4a", 0.4646, 0.1476, 0.4077]], "relaxed_in": "r²SCAN+U (U = 1.7 eV on Mn)", "starting_structure": "a calculated one from the Materials Project"}, "values": {"band_gap_eV": 2.44, "gap_type": "indirect", "valence_top_at": "zone-boundary point k = (0.5, 0.5, 0)", "conduction_bottom_at": "zone-boundary point k = (1, 0, 0)", "least_direct_gap_eV": 2.54, "least_direct_gap_at": "zone-boundary point k = (0.5, 0.5, 0)", "sizes_of_the_largest_moments_within_atomic_spheres_μB": {"Mn": 3.29}}, "ground_state": {"method": "r²SCAN+U", "program": "dft", "energy_above_hull_meV_per_atom": 53, "band_gap_eV": 0.99, "magnetic_order": "ferromagnetic"}, "notes_on_the_results": {"notes": ["Both edges belong to the majority spin."]}, "run_times": {"this_property": ["HSE06 single point with band energies (24 atoms, 30 k-points, bands at 7 k-points, spin-polarised): 1.7 min on 16 vCPUs (AMD EPYC)."]}}